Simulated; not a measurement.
{"material": "amorphous Si₃N₄ on Si", "family": "amorphous insulators on silicon, germanium and other cubic channels", "design": {"channel": "Si", "host": "Si", "guest": null, "share": 0.2, "nitrogen": 1}, "what": "one periodic stack of amorphous Si₃N₄ and Si(001), with two interfaces", "formula": "N100Si155", "method": "A stack is periodic, with two abrupt interfaces on Si(001), and has no native oxide, interlayer, hydrogen or fixed charge. The insulator has just enough extra anions to take the electrons of the faces' cut bonds. The insulator was melted and quenched between the faces by the learned potential PET-MAD, with every mass set to 25 u, under restraints that keep the channel whole, its back bonds free of anions, the anions apart and the film unpolarised. Then r²SCAN relaxed it for up to about eight steps at one k-point, with the channel's inner planes held, and lined up the two sides by the potentials at their atoms. The insulator's edges are medians over 4 cells of the glass alone, which PET-MAD quenched and r²SCAN relaxed. They are from PBE0 with 1/ε∞ of exact exchange, in one snapshot of PET-MAD's zero-point and 300 K vibrations. The channel's edges are HSE06's at r²SCAN's lattice, with the valence edge raised as spin–orbit coupling raises r²SCAN's. The code is our DFT code, but for the channel's lattice and spin–orbit shift and the glass's ε∞, which are VASP's.", "check_against_measurements": {"summary": "This method failed its check, against internal photoemission from one group on 12 channels and photoemission from seven groups on silicon. Between channels, a change in the insulator's conduction edge over the channel's valence edge was 0.68 eV off (root mean square), where 0.5 was allowed and predicting no change gives 0.70. A change of insulator was 0.69 eV off for electrons, against 0.64, and 0.87 for holes, against 0.92. Without silica, both were about twice as far off as predicting no change. Against internal photoemission, the conduction edges of insulators other than silica lay 0.5 eV too low on silicon, on average, and 0.5 eV too high on germanium. Barriers for holes were 0.7 eV too high on average, and Al₂O₃'s and HfO₂'s on silicon 0.9 to 2.3 eV too high. Nine of the alloy channels weren't compared, SiGe among them. The channel's gap, which the barrier for electrons subtracts, is unchecked, as are the density, the permittivity and the bonds.", "properties": {}}, "caveats": ["The potential feels no long-range field, and it sets where the ions near the interface end up, and so the interface's dipole. Melting eight pairs again in r²SCAN moved their mean barriers by up to 0.7 eV, and the standard errors leave that out.", "A stack has a gap if r²SCAN gives it over 0.3 eV at its one k-point. The others are averaged in, and the mean is unsound if they are the majority.", "By our own rule, a cell is partly crystallised if its cations' strongest Bragg peak is over half a perfect crystal's. Glassy ones have 0.15 to 0.4 of it, and some lie between.", "The hybrid's gaps of these glasses can miss those of real films by about 2 eV either way. Silica's is 9.9 eV against a measured 8.9 (Afanas'ev and Stesmans, 2000)."], "this_stack": {"electron_barrier_ev": null, "hole_barrier_ev": null, "r2scan_gap_at_one_k_point_ev": 0.048}, "mean_of_all_stacks": {"electron_barrier_ev": null, "hole_barrier_ev": null, "percent_with_a_gap": 20.0}, "partly_crystallised": false, "strongest_bragg_peak_of_the_cations": 0.164, "mean_atom_of_the_channel_faces": {"bonds_to_insulator_anions": 1.812, "bonds_to_insulator_cations": 0.188, "bonds_along_the_face": 0.0, "share_with_under_four_bonds": 0.188}, "largest_force_left_ev_angstrom": 0.081, "quench_ps": 13.8, "structure_from_learned_potential": {"lattice_angstrom": [[10.88, 0.0, 0.0], [0.0, 10.88, 0.0], [0.0, 0.0, 31.761]], "sites_fractional": [["Si", 0.0095, 0.0152, 0.4292], ["Si", 0.2009, 0.2423, 0.432], ["Si", 0.0084, 0.525, 0.4279], ["Si", 0.2266, 0.7017, 0.4234], ["Si", 0.5096, 0.0304, 0.4343], ["Si", 0.7307, 0.2403, 0.425], ["Si", 0.5531, 0.5239, 0.4234], ["Si", 0.7107, 0.7249, 0.4287], ["Si", 0.1106, 0.3784, 0.3831], ["Si", 0.363, 0.1337, 0.3906], ["Si", 0.1248, 0.8686, 0.3894], ["Si", 0.3889, 0.6184, 0.3864], ["Si", 0.6359, 0.3779, 0.3774], ["Si", 0.872, 0.1202, 0.3851], ["Si", 0.6134, 0.8827, 0.388], ["Si", 0.8648, 0.6311, 0.3863], ["Si", 0.9939, 0.2479, 0.3417], ["Si", 0.2505, 0.9992, 0.3457], ["Si", 0.9971, 0.7506, 0.3439], ["Si", 0.2502, 0.4971, 0.3434], ["Si", 0.4927, 0.2492, 0.3433], ["Si", 0.7457, 0.9953, 0.3431], ["Si", 0.4989, 0.7548, 0.343], ["Si", 0.7592, 0.5048, 0.3393], ["Si", 0.125, 0.125, 0.2997], ["Si", 0.375, 0.375, 0.2997], ["Si", 0.125, 0.625, 0.2997], ["Si", 0.375, 0.875, 0.2997], ["Si", 0.625, 0.125, 0.2997], ["Si", 0.875, 0.375, 0.2997], ["Si", 0.625, 0.625, 0.2997], ["Si", 0.875, 0.875, 0.2997], ["Si", 0.0, 0.0, 0.2569], ["Si", 0.25, 0.25, 0.2569], ["Si", 0.0, 0.5, 0.2569], ["Si", 0.25, 0.75, 0.2569], ["Si", 0.5, 0.0, 0.2569], ["Si", 0.75, 0.25, 0.2569], ["Si", 0.5, 0.5, 0.2569], ["Si", 0.75, 0.75, 0.2569], ["Si", 0.125, 0.375, 0.2141], ["Si", 0.375, 0.125, 0.2141], ["Si", 0.125, 0.875, 0.2141], ["Si", 0.375, 0.625, 0.2141], ["Si", 0.625, 0.375, 0.2141], ["Si", 0.875, 0.125, 0.2141], ["Si", 0.625, 0.875, 0.2141], ["Si", 0.875, 0.625, 0.2141], ["Si", 0.0, 0.25, 0.1713], ["Si", 0.25, 0.0, 0.1713], ["Si", 0.0, 0.75, 0.1713], ["Si", 0.25, 0.5, 0.1713], ["Si", 0.5, 0.25, 0.1713], ["Si", 0.75, 0.0, 0.1713], ["Si", 0.5, 0.75, 0.1713], ["Si", 0.75, 0.5, 0.1713], ["Si", 0.125, 0.125, 0.1285], ["Si", 0.375, 0.375, 0.1285], ["Si", 0.125, 0.625, 0.1285], ["Si", 0.375, 0.875, 0.1285], ["Si", 0.625, 0.125, 0.1285], ["Si", 0.875, 0.375, 0.1285], ["Si", 0.625, 0.625, 0.1285], ["Si", 0.875, 0.875, 0.1285], ["Si", 0.0033, 0.9976, 0.0906], ["Si", 0.252, 0.2481, 0.0872], ["Si", 0.9999, 0.5016, 0.0832], ["Si", 0.2502, 0.7506, 0.082], ["Si", 0.5009, 0.9992, 0.0847], ["Si", 0.7497, 0.2532, 0.0832], ["Si", 0.502, 0.501, 0.0823], ["Si", 0.7567, 0.7487, 0.0859], ["Si", 0.1244, 0.3624, 0.0439], ["Si", 0.3813, 0.1349, 0.0432], ["Si", 0.122, 0.8914, 0.0439], ["Si", 0.3741, 0.6239, 0.0363], ["Si", 0.6395, 0.3878, 0.0366], ["Si", 0.8871, 0.1171, 0.0479], ["Si", 0.6326, 0.8728, 0.0439], ["Si", 0.8894, 0.6443, 0.039], ["Si", 0.0299, 0.2022, 0.0007], ["Si", 0.2416, 0.0237, 0.0009], ["Si", 0.9785, 0.8104, 0.994], ["Si", 0.2444, 0.4786, 0.998], ["Si", 0.4751, 0.286, 0.9988], ["Si", 0.7708, 0.9972, 0.003], ["Si", 0.5489, 0.7159, 0.999], ["Si", 0.7708, 0.5338, 0.9906], ["Si", 0.5603, 0.1395, 0.636], ["Si", 0.4245, 0.9433, 0.5213], ["N", 0.5346, 0.4872, 0.8212], ["Si", 0.5661, 0.2962, 0.9107], ["N", 0.6718, 0.3228, 0.8001], ["N", 0.0289, 0.9774, 0.8088], ["Si", 0.544, 0.7028, 0.6004], ["Si", 0.2048, 0.0676, 0.5727], ["N", 0.5437, 0.798, 0.9534], ["Si", 0.0444, 0.2806, 0.553], ["N", 0.1258, 0.5245, 0.963], ["N", 0.8751, 0.508, 0.9504], ["N", 0.5275, 0.5957, 0.5576], ["N", 0.317, 0.5273, 0.5059], ["N", 0.7463, 0.4689, 0.6918], ["N", 0.6121, 0.8452, 0.6052], ["N", 0.3173, 0.1768, 0.9013], ["N", 0.7855, 0.7872, 0.468], ["Si", 0.8894, 0.9696, 0.7795], ["Si", 0.2794, 0.7895, 0.586], ["Si", 0.7185, 0.619, 0.6701], ["Si", 0.4476, 0.5131, 0.8646], ["Si", 0.9123, 0.7289, 0.8706], ["Si", 0.8123, 0.4478, 0.9061], ["Si", 0.4629, 0.2552, 0.7087], ["Si", 0.8318, 0.463, 0.7375], ["Si", 0.0091, 0.1262, 0.4981], ["N", 0.211, 0.4312, 0.7395], ["Si", 0.8236, 0.0709, 0.6439], ["Si", 0.6245, 0.6919, 0.9224], ["N", 0.2252, 0.9778, 0.677], ["N", 0.892, 0.7193, 0.8207], ["N", 0.8657, 0.8291, 0.7481], ["N", 0.6866, 0.9688, 0.9008], ["Si", 0.3135, 0.2903, 0.6285], ["N", 0.1827, 0.6789, 0.669], ["N", 0.5136, 0.2159, 0.9526], ["N", 0.3825, 0.8351, 0.7038], ["Si", 0.2197, 0.8275, 0.6988], ["Si", 0.1553, 0.4733, 0.4923], ["N", 0.9328, 0.2565, 0.5151], ["N", 0.3281, 0.0623, 0.5414], ["Si", 0.1662, 0.1645, 0.918], ["N", 0.3214, 0.789, 0.8283], ["N", 0.7375, 0.3352, 0.4712], ["N", 0.9622, 0.0609, 0.7389], ["Si", 0.8773, 0.8356, 0.6928], ["Si", 0.3721, 0.6321, 0.5407], ["N", 0.1181, 0.4215, 0.5445], ["Si", 0.3797, 0.3904, 0.4911], ["Si", 0.8714, 0.6779, 0.7728], ["N", 0.9801, 0.4608, 0.4751], ["Si", 0.1499, 0.5163, 0.5872], ["N", 0.163, 0.3216, 0.9268], ["Si", 0.1101, 0.0165, 0.7623], ["Si", 0.5167, 0.3516, 0.7938], ["Si", 0.3709, 0.7175, 0.8778], ["N", 0.355, 0.3767, 0.9777], ["N", 0.8271, 0.2074, 0.6722], ["N", 0.3493, 0.0465, 0.8248], ["N", 0.3108, 0.9316, 0.9646], ["N", 0.4204, 0.8797, 0.889], ["N", 0.1992, 0.1556, 0.7584], ["N", 0.5685, 0.1574, 0.8779], ["N", 0.4114, 0.2517, 0.8122], ["N", 0.0219, 0.8383, 0.667], ["N", 0.0801, 0.785, 0.9543], ["Si", 0.8275, 0.8986, 0.4991], ["N", 0.1561, 0.6446, 0.7914], ["N", 0.9137, 0.2762, 0.8243], ["Si", 0.41, 0.1611, 0.8572], ["Si", 0.1017, 0.9551, 0.6425], ["N", 0.8191, 0.1592, 0.893], ["Si", 0.9311, 0.2027, 0.7136], ["Si", 0.1545, 0.5824, 0.8417], ["N", 0.4463, 0.3857, 0.8962], ["N", 0.441, 0.9416, 0.469], ["N", 0.5463, 0.0282, 0.5458], ["N", 0.8622, 0.6857, 0.674], ["Si", 0.6911, 0.4833, 0.8141], ["N", 0.9832, 0.3101, 0.6016], ["N", 0.6436, 0.6092, 0.9714], ["N", 0.8556, 0.8965, 0.972], ["N", 0.4727, 0.2767, 0.518], ["N", 0.0069, 0.5567, 0.6145], ["Si", 0.3128, 0.5932, 0.6473], ["N", 0.774, 0.7296, 0.9053], ["N", 0.1877, 0.8677, 0.7515], ["Si", 0.0991, 0.5167, 0.7675], ["N", 0.0655, 0.2558, 0.6894], ["Si", 0.0269, 0.4037, 0.9426], ["N", 0.4658, 0.3779, 0.7435], ["Si", 0.3468, 0.1359, 0.7797], ["N", 0.1986, 0.1892, 0.6122], ["N", 0.324, 0.2748, 0.6828], ["N", 0.1417, 0.5967, 0.4489], ["N", 0.5129, 0.641, 0.8876], ["N", 0.0518, 0.6381, 0.8821], ["N", 0.447, 0.2139, 0.6048], ["N", 0.2215, 0.6484, 0.5694], ["Si", 0.7997, 0.2187, 0.9434], ["Si", 0.045, 0.9749, 0.8632], ["N", 0.7972, 0.4933, 0.8545], ["N", 0.2382, 0.3412, 0.4721], ["N", 0.9629, 0.5563, 0.7436], ["N", 0.3747, 0.8013, 0.5413], ["N", 0.6957, 0.0895, 0.6106], ["N", 0.2709, 0.714, 0.9207], ["Si", 0.1289, 0.6498, 0.9302], ["Si", 0.7213, 0.3316, 0.6646], ["Si", 0.8884, 0.4365, 0.5969], ["Si", 0.3871, 0.9909, 0.6937], ["Si", 0.4519, 0.1552, 0.5535], ["N", 0.1825, 0.9188, 0.5951], ["N", 0.5008, 0.4127, 0.4577], ["Si", 0.9424, 0.4238, 0.8404], ["N", 0.1825, 0.9307, 0.8845], ["N", 0.5141, 0.0048, 0.6615], ["N", 0.7151, 0.1114, 0.9704], ["Si", 0.8091, 0.8813, 0.918], ["Si", 0.3147, 0.923, 0.8535], ["N", 0.1374, 0.1113, 0.9715], ["N", 0.9872, 0.0658, 0.6342], ["Si", 0.5834, 0.2901, 0.479], ["N", 0.7752, 0.9372, 0.6699], ["N", 0.0955, 0.1356, 0.4505], ["Si", 0.3233, 0.325, 0.9264], ["N", 0.7744, 0.0726, 0.8078], ["N", 0.3023, 0.5636, 0.8591], ["N", 0.9373, 0.2729, 0.9643], ["N", 0.2656, 0.4519, 0.6208], ["Si", 0.7982, 0.2338, 0.7923], ["N", 0.9569, 0.3756, 0.8927], ["N", 0.8589, 0.304, 0.7467], ["Si", 0.0536, 0.2118, 0.6363], ["N", 0.9319, 0.8863, 0.8845], ["N", 0.7416, 0.3872, 0.6138], ["N", 0.7531, 0.5589, 0.7721], ["Si", 0.7151, 0.0783, 0.8629], ["N", 0.7906, 0.9319, 0.5464], ["Si", 0.1976, 0.2782, 0.7182], ["N", 0.4295, 0.1081, 0.7332], ["Si", 0.9443, 0.2226, 0.8725], ["Si", 0.0184, 0.6736, 0.6547], ["N", 0.6571, 0.6065, 0.6206], ["N", 0.0907, 0.1301, 0.5436], ["N", 0.6109, 0.7381, 0.6891], ["Si", 0.8587, 0.3897, 0.5016], ["N", 0.6056, 0.1586, 0.4471], ["N", 0.3908, 0.7141, 0.6203], ["Si", 0.2688, 0.745, 0.7809], ["Si", 0.4528, 0.9181, 0.9389], ["Si", 0.3604, 0.5001, 0.7336], ["N", 0.8107, 0.4756, 0.5473], ["N", 0.0601, 0.1264, 0.8811], ["Si", 0.2094, 0.8548, 0.9318], ["Si", 0.6711, 0.5024, 0.5799], ["N", 0.5834, 0.2544, 0.6738], ["N", 0.0758, 0.4586, 0.819], ["N", 0.381, 0.649, 0.7554], ["Si", 0.6249, 0.8819, 0.6585], ["N", 0.4147, 0.5601, 0.6859], ["Si", 0.5881, 0.0738, 0.9355], ["Si", 0.4625, 0.7024, 0.7093], ["N", 0.9416, 0.9919, 0.4786], ["N", 0.7071, 0.346, 0.9254], ["Si", 0.667, 0.9682, 0.5738]]}, "structure_after_r2scan": {"lattice_angstrom": [[10.88, 0.0, 0.0], [0.0, 10.88, 0.0], [0.0, 0.0, 31.761]], "sites_fractional": [["Si", 0.0067, 0.0143, 0.43], ["Si", 0.1978, 0.2405, 0.4341], ["Si", 0.0075, 0.5264, 0.4302], ["Si", 0.2269, 0.6999, 0.4231], ["Si", 0.5102, 0.0308, 0.4363], ["Si", 0.7307, 0.2406, 0.4263], ["Si", 0.5534, 0.5237, 0.4249], ["Si", 0.7082, 0.72, 0.4317], ["Si", 0.1118, 0.3778, 0.3832], ["Si", 0.3607, 0.1357, 0.3898], ["Si", 0.124, 0.8693, 0.39], ["Si", 0.3917, 0.6177, 0.3868], ["Si", 0.6356, 0.378, 0.3788], ["Si", 0.8723, 0.1209, 0.3859], ["Si", 0.6163, 0.8802, 0.3883], ["Si", 0.8655, 0.6315, 0.3861], ["Si", 0.9941, 0.2476, 0.3419], ["Si", 0.2496, 0.9989, 0.3455], ["Si", 0.9981, 0.7508, 0.344], ["Si", 0.2505, 0.4981, 0.344], ["Si", 0.4943, 0.2504, 0.3437], ["Si", 0.7456, 0.9967, 0.3437], ["Si", 0.4996, 0.7546, 0.343], ["Si", 0.7581, 0.5037, 0.3397], ["Si", 0.125, 0.125, 0.2997], ["Si", 0.375, 0.375, 0.2997], ["Si", 0.125, 0.625, 0.2997], ["Si", 0.375, 0.875, 0.2997], ["Si", 0.625, 0.125, 0.2997], ["Si", 0.875, 0.375, 0.2997], ["Si", 0.625, 0.625, 0.2997], ["Si", 0.875, 0.875, 0.2997], ["Si", 0.0, 0.0, 0.2569], ["Si", 0.25, 0.25, 0.2569], ["Si", 0.0, 0.5, 0.2569], ["Si", 0.25, 0.75, 0.2569], ["Si", 0.5, 0.0, 0.2569], ["Si", 0.75, 0.25, 0.2569], ["Si", 0.5, 0.5, 0.2569], ["Si", 0.75, 0.75, 0.2569], ["Si", 0.125, 0.375, 0.2141], ["Si", 0.375, 0.125, 0.2141], ["Si", 0.125, 0.875, 0.2141], ["Si", 0.375, 0.625, 0.2141], ["Si", 0.625, 0.375, 0.2141], ["Si", 0.875, 0.125, 0.2141], ["Si", 0.625, 0.875, 0.2141], ["Si", 0.875, 0.625, 0.2141], ["Si", 0.0, 0.25, 0.1713], ["Si", 0.25, 0.0, 0.1713], ["Si", 0.0, 0.75, 0.1713], ["Si", 0.25, 0.5, 0.1713], ["Si", 0.5, 0.25, 0.1713], ["Si", 0.75, 0.0, 0.1713], ["Si", 0.5, 0.75, 0.1713], ["Si", 0.75, 0.5, 0.1713], ["Si", 0.125, 0.125, 0.1285], ["Si", 0.375, 0.375, 0.1285], ["Si", 0.125, 0.625, 0.1285], ["Si", 0.375, 0.875, 0.1285], ["Si", 0.625, 0.125, 0.1285], ["Si", 0.875, 0.375, 0.1285], ["Si", 0.625, 0.625, 0.1285], ["Si", 0.875, 0.875, 0.1285], ["Si", 0.0057, 0.9945, 0.0908], ["Si", 0.2545, 0.2452, 0.0875], ["Si", 0.0017, 0.4978, 0.0837], ["Si", 0.2517, 0.7469, 0.0828], ["Si", 0.5031, 0.9958, 0.0853], ["Si", 0.7519, 0.2501, 0.0839], ["Si", 0.5037, 0.4979, 0.0825], ["Si", 0.7579, 0.7457, 0.0861], ["Si", 0.1222, 0.3551, 0.0447], ["Si", 0.381, 0.1275, 0.0439], ["Si", 0.1218, 0.8835, 0.0447], ["Si", 0.3719, 0.6173, 0.0367], ["Si", 0.6387, 0.3804, 0.0371], ["Si", 0.8853, 0.1114, 0.0486], ["Si", 0.6313, 0.8677, 0.0442], ["Si", 0.8902, 0.6377, 0.0397], ["Si", 0.0294, 0.194, 0.0016], ["Si", 0.2413, 0.015, 0.0023], ["Si", 0.9773, 0.8018, 0.9952], ["Si", 0.2436, 0.4693, 0.9989], ["Si", 0.4744, 0.2774, 0.9998], ["Si", 0.7702, 0.9889, 0.0039], ["Si", 0.547, 0.7079, 0.0004], ["Si", 0.7702, 0.5238, 0.992], ["Si", 0.5558, 0.1345, 0.6376], ["Si", 0.4194, 0.9421, 0.5232], ["N", 0.5319, 0.4788, 0.823], ["Si", 0.5653, 0.2863, 0.912], ["N", 0.6689, 0.3147, 0.8016], ["N", 0.0255, 0.9694, 0.8104], ["Si", 0.5387, 0.6997, 0.6024], ["Si", 0.1996, 0.0649, 0.574], ["N", 0.5433, 0.79, 0.9549], ["Si", 0.0413, 0.2783, 0.5544], ["N", 0.1252, 0.5137, 0.9638], ["N", 0.8738, 0.4976, 0.9519], ["N", 0.5233, 0.5927, 0.5597], ["N", 0.3143, 0.526, 0.5073], ["N", 0.7419, 0.4643, 0.6935], ["N", 0.6094, 0.8419, 0.6064], ["N", 0.3174, 0.1661, 0.9029], ["N", 0.7766, 0.7858, 0.4716], ["Si", 0.8856, 0.9641, 0.781], ["Si", 0.275, 0.787, 0.5875], ["Si", 0.7142, 0.6149, 0.6721], ["Si", 0.445, 0.503, 0.8662], ["Si", 0.912, 0.7179, 0.8726], ["Si", 0.8125, 0.4377, 0.9072], ["Si", 0.458, 0.2483, 0.7102], ["Si", 0.8287, 0.4564, 0.7387], ["Si", 0.0038, 0.1258, 0.4994], ["N", 0.2079, 0.4251, 0.7406], ["Si", 0.8193, 0.0669, 0.6457], ["Si", 0.6225, 0.6826, 0.9238], ["N", 0.2218, 0.972, 0.6784], ["N", 0.8895, 0.7097, 0.8224], ["N", 0.8625, 0.8227, 0.7502], ["N", 0.6859, 0.9587, 0.9018], ["Si", 0.3092, 0.2864, 0.63], ["N", 0.178, 0.6736, 0.6706], ["N", 0.5139, 0.2065, 0.9542], ["N", 0.3771, 0.8295, 0.7053], ["Si", 0.2138, 0.821, 0.7], ["Si", 0.1539, 0.4715, 0.4942], ["N", 0.9308, 0.2572, 0.516], ["N", 0.324, 0.0605, 0.5428], ["Si", 0.166, 0.154, 0.9194], ["N", 0.321, 0.7792, 0.8298], ["N", 0.7352, 0.3335, 0.4728], ["N", 0.9584, 0.0561, 0.7409], ["Si", 0.8732, 0.8309, 0.6948], ["Si", 0.3694, 0.6302, 0.5422], ["N", 0.1155, 0.4191, 0.5459], ["Si", 0.378, 0.39, 0.4923], ["Si", 0.8682, 0.6702, 0.7739], ["N", 0.9776, 0.4635, 0.477], ["Si", 0.1459, 0.5133, 0.589], ["N", 0.1632, 0.3109, 0.9282], ["Si", 0.1065, 0.011, 0.7639], ["Si", 0.514, 0.3437, 0.7951], ["Si", 0.3696, 0.7082, 0.8793], ["N", 0.3539, 0.367, 0.9792], ["N", 0.8227, 0.2037, 0.6736], ["N", 0.3458, 0.0376, 0.8262], ["N", 0.3109, 0.9216, 0.9664], ["N", 0.4181, 0.869, 0.8905], ["N", 0.1962, 0.1492, 0.7599], ["N", 0.5675, 0.1471, 0.8795], ["N", 0.4106, 0.2422, 0.814], ["N", 0.0185, 0.833, 0.669], ["N", 0.0807, 0.774, 0.9565], ["Si", 0.825, 0.8983, 0.501], ["N", 0.1545, 0.6372, 0.7929], ["N", 0.9112, 0.2663, 0.8254], ["Si", 0.4089, 0.1508, 0.8586], ["Si", 0.0976, 0.9507, 0.6441], ["N", 0.8192, 0.1486, 0.8941], ["Si", 0.9274, 0.1974, 0.7149], ["Si", 0.1523, 0.573, 0.8429], ["N", 0.445, 0.3755, 0.8977], ["N", 0.4377, 0.9443, 0.4704], ["N", 0.5425, 0.0254, 0.5472], ["N", 0.858, 0.6817, 0.6757], ["Si", 0.6883, 0.4745, 0.8157], ["N", 0.9786, 0.306, 0.6029], ["N", 0.6435, 0.6019, 0.9736], ["N", 0.8539, 0.8857, 0.9733], ["N", 0.4698, 0.275, 0.5191], ["N", 0.0028, 0.5517, 0.6162], ["Si", 0.3084, 0.5889, 0.6489], ["N", 0.7727, 0.7186, 0.9066], ["N", 0.1845, 0.8609, 0.7533], ["Si", 0.0961, 0.5101, 0.7687], ["N", 0.0618, 0.2496, 0.6908], ["Si", 0.0278, 0.3929, 0.9433], ["N", 0.4611, 0.3706, 0.7452], ["Si", 0.3437, 0.1284, 0.7813], ["N", 0.1937, 0.186, 0.6133], ["N", 0.3196, 0.2673, 0.6841], ["N", 0.141, 0.5968, 0.4492], ["N", 0.5108, 0.6297, 0.8899], ["N", 0.0501, 0.6284, 0.8836], ["N", 0.4427, 0.2099, 0.6063], ["N", 0.2182, 0.6456, 0.5708], ["Si", 0.7995, 0.2088, 0.9442], ["Si", 0.0442, 0.9648, 0.8648], ["N", 0.7959, 0.4838, 0.8557], ["N", 0.2371, 0.3408, 0.4729], ["N", 0.9595, 0.5506, 0.7451], ["N", 0.3699, 0.7992, 0.5423], ["N", 0.6912, 0.0852, 0.6125], ["N", 0.2702, 0.7034, 0.9225], ["Si", 0.1284, 0.6398, 0.9314], ["Si", 0.7161, 0.3273, 0.6659], ["Si", 0.8847, 0.433, 0.5985], ["Si", 0.3828, 0.9852, 0.6953], ["Si", 0.4484, 0.1532, 0.5549], ["N", 0.1786, 0.9161, 0.5966], ["N", 0.5, 0.4138, 0.4596], ["Si", 0.9399, 0.4138, 0.8411], ["N", 0.1815, 0.9206, 0.8862], ["N", 0.5095, 0.9992, 0.663], ["N", 0.7145, 0.1013, 0.9708], ["Si", 0.8075, 0.8714, 0.9192], ["Si", 0.3131, 0.9133, 0.8549], ["N", 0.1367, 0.1027, 0.9734], ["N", 0.9824, 0.0609, 0.6361], ["Si", 0.5813, 0.2901, 0.4805], ["N", 0.7715, 0.9327, 0.6717], ["N", 0.0921, 0.1351, 0.4516], ["Si", 0.3231, 0.314, 0.9276], ["N", 0.7712, 0.0641, 0.8089], ["N", 0.2996, 0.554, 0.8609], ["N", 0.9372, 0.2633, 0.965], ["N", 0.2614, 0.4482, 0.6224], ["Si", 0.7951, 0.2258, 0.7934], ["N", 0.9566, 0.3657, 0.8936], ["N", 0.8561, 0.2986, 0.7483], ["Si", 0.0486, 0.2073, 0.6376], ["N", 0.9313, 0.8749, 0.8861], ["N", 0.7364, 0.3847, 0.6152], ["N", 0.7506, 0.5515, 0.7741], ["Si", 0.7145, 0.0682, 0.8641], ["N", 0.7891, 0.9347, 0.5482], ["Si", 0.1938, 0.272, 0.7196], ["N", 0.4266, 0.1014, 0.7349], ["Si", 0.944, 0.2121, 0.8733], ["Si", 0.0137, 0.6682, 0.6562], ["N", 0.652, 0.6039, 0.6227], ["N", 0.0857, 0.1269, 0.5447], ["N", 0.6063, 0.7345, 0.691], ["Si", 0.856, 0.3905, 0.5033], ["N", 0.6034, 0.1591, 0.4479], ["N", 0.3858, 0.7118, 0.6221], ["Si", 0.2671, 0.7375, 0.7824], ["Si", 0.4513, 0.9084, 0.9401], ["Si", 0.3574, 0.4934, 0.7348], ["N", 0.8068, 0.4723, 0.5492], ["N", 0.0591, 0.1159, 0.8829], ["Si", 0.2094, 0.8444, 0.9334], ["Si", 0.6676, 0.5017, 0.5819], ["N", 0.579, 0.2489, 0.6754], ["N", 0.0731, 0.4506, 0.8199], ["N", 0.3784, 0.6427, 0.7567], ["Si", 0.6215, 0.8776, 0.6602], ["N", 0.4109, 0.5553, 0.6871], ["Si", 0.5865, 0.0636, 0.9362], ["Si", 0.4579, 0.6972, 0.7108], ["N", 0.9354, 0.9923, 0.4789], ["N", 0.7068, 0.3359, 0.9261], ["Si", 0.6635, 0.9664, 0.5754]]}, "definitions": "The barrier for holes is the channel's valence edge less the insulator's, and that for electrons is the insulator's conduction edge less the channel's. By our own rule, the glass's valence edge passes over one filled level for every 20 anions, which in oxides usually puts it 0.2 to 0.7 eV under the highest, and with nitrogen can put it further. Its conduction edge passes over up to as many empty levels that are spread over fewer than ten atoms.", "notes_on_the_results": {"why_null": "Most of this design's stacks have no gap, so charge can cross their interfaces and pin the line-up. The mean barriers are left null, as are those of each stack with no gap."}, "run_times": ["r²SCAN and HSE06 on the channel's crystal in our DFT code (8 atoms): 26 s on 16 vCPUs (Intel Xeon).", "melt, quench and vibrations of the glass with PET-MAD, 6 runs (133 atoms): 1,193 to 2,616 s each on 4 vCPUs (AMD EPYC, Intel Xeon).", "r²SCAN relaxation of the glass in our DFT code, 4 runs (133 atoms): 79 to 290 s each on 16 vCPUs (AMD EPYC, Intel Xeon).", "levels of the glass in our DFT code, once with HSE06 and twice with dielectric-dependent PBE0, 4 runs (133 atoms): 159 to 554 s each on 16 vCPUs (AMD EPYC).", "r²SCAN relaxation of the glass in our DFT code, with no result, 2 runs: 426 to 489 s each on 16 vCPUs (AMD EPYC, Intel Xeon).", "melt and quench of the insulator on the channel with PET-MAD, 10 runs (255 atoms): 858 to 1,888 s each on 16 vCPUs (AMD EPYC, Intel Xeon).", "r²SCAN relaxation of the stack in our DFT code, 10 runs (255 atoms): 91 to 230 s each on 16 vCPUs (AMD EPYC, Intel Xeon)."]}